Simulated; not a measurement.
{"formula": "PrCdTl", "space_group": "P6_3/mmc", "property": "Raman spectrum", "method": {"name": "harmonic modes at Γ, from force constants by displacements in r²SCAN", "program": "Our DFT code, with our own scripts for the modes and their symmetries", "known_error": "In our tests on 8 metals, half of 23 measured Raman lines were met within 2.1%, but three were 13 to 15% off; none of those crystals had an imaginary mode at Γ."}, "notes": ["The lines' areas aren't calculated.", "Scattering by magnons is left out.", "The k-points can move a metal's low modes far: in our tests a denser mesh raised one by half in one metal, and made a large imaginary one real in another.", "The vibrations are calculated without spin–orbit coupling, which can shift them with such heavy atoms.", "Our tests of these vibrations against measurement had no crystal with a partly filled 4f shell in the core.", "The remaining notes are on the crystal's structure and ground state.", "A real form can lie above another if it is made at high pressure or temperature. DFT can also misrank two forms, as r²SCAN puts rutile above anatase, and hcp Co above bcc.", "Pr is calculated as trivalent, with its 4f electrons held in the core, so their moment and levels are left out. Its PAW file is pslibrary's, regenerated with an added f projector that was set by agreement with VASP.", "The ground state's values with spin–orbit coupling are our DFT code's without it, plus the changes that VASP finds in r²SCAN, since our DFT code can't add it with our PAW files that hold 4f electrons in the core."], "caution": "Some of these results are doubtful; see the notes after them.", "values": {"lines_allowed_by_symmetry": 2, "strongest_line_cm-1": null, "strongest_line_percent_of_area": null, "strongest_line_efficiency_1e-9_per_cm_per_sr": null, "total_efficiency_1e-9_per_cm_per_sr": null, "lines": [{"frequency_cm-1": 59, "symmetry": "E2g", "kinetic_energy_and_motion": "Tl 68%, Cd 32%"}, {"frequency_cm-1": 143, "symmetry": "E2g", "kinetic_energy_and_motion": "Cd 68%, Tl 32%"}], "optical_modes_by_where_symmetry_allows_them": {"Raman": "2E2g", "infrared": "2A2u + 2E1u", "neither Raman nor infrared": "2B1g + B2u + E2u"}}, "structure": {"cell": {"a": 4.972, "c": 7.659}, "sites": [["Pr", "2a", 0, 0, 0], ["Cd", "2c", "1/3", "2/3", 0.25], ["Tl", "2d", "1/3", "2/3", 0.75]], "relaxed_in": "r²SCAN", "starting_structure": "a calculated one from the Materials Project"}, "ground_state": {"method": "r²SCAN", "program": "our DFT code", "energy_above_hull_meV_per_atom": 53, "magnetic_order_without_4f_moments": "ferromagnetic", "kind_of_order_is_decided_in_this_method": false}, "notes_on_the_results": {"notes": ["In r²SCAN the crystal has no gap, so any laser would be in resonance.", "An imaginary frequency means that in r²SCAN the crystal would distort along that vibration. Moving the atoms along the vibration at 74i cm⁻¹ would lower the space group to P6_3mc.", "An imaginary mode, A2u at 74i cm⁻¹, isn't Raman-active, and so isn't among the lines.", "Its harmonic spectrum, by frozen waves, has a mode of 76i cm⁻¹ at Γ, so the crystal may distort at 0 K, and all of this is for the undistorted structure. r²SCAN can invent an imaginary mode in a magnetic metal: in our test it gave a stable ferromagnet (hcp Co) a large one, in two programs.", "The remaining notes are on the crystal's structure and ground state.", "The crystal lies 53 meV per atom above another structure of this formula, one from OQMD in space group P6_3mc.", "DFT often gives a metal weak moments, outside its 4f shells, that the real one lacks, so this one's may not be real. In the real crystal, ordered 4f spins can induce such weak moments, and set their order."]}, "run_times": {"this_property": ["Our DFT code, r²SCAN finite-difference Γ-point phonons with their ground state (6 atoms, 700 k-points, spin-polarised): 5.1 min on 16 vCPUs (Intel Xeon)."]}}